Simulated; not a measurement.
{"formula": "Cs3PtP2", "space_group": "C2/c", "property": "band gap", "method": {"name": "HSE06, without phonons or spin–orbit coupling, but for the values that name the coupling", "program": "dft", "known_error": "In our tests HSE06 closed several narrow gaps, of up to 0.3 eV, and an optical one of 0.75 eV. A zero can also be false where the real crystal has a lower symmetry."}, "caution": "The crystal's structure or ground state is in some doubt; see the notes after the results.", "values": {"band_gap_eV": 0.0, "band_gap_with_spin_orbit_eV": 0.0}, "structure": {"cell": {"a": 10.381, "b": 10.4, "c": 7.555, "beta": 95.06}, "sites": [["Cs", "4e", 0, 0.1077, 0.25], ["Cs", "8f", 0.1651, 0.4346, 0.4705], ["Pt", "4e", 0, 0.7666, 0.25], ["P", "8f", 0.2107, 0.2374, 0.8625]], "relaxed_in": "r²SCAN+rVV10", "starting_structure": "a calculated one from the Alexandria database"}, "ground_state": {"method": "r²SCAN+rVV10", "program": "dft", "energy_above_hull_meV_per_atom": 40, "band_gap_eV": 0.0, "band_gap_with_spin_orbit_eV": 0.0, "magnetic_order": "none"}, "notes_on_the_results": {"notes": ["The valence and conduction bands overlap, by at least 0.14 eV.", "When HSE06 is made self-consistent with spin–orbit coupling, any gap is still under 0.05 eV.", "The remaining notes are on the crystal's structure and ground state.", "The ground state's bands, in r²SCAN+rVV10, touch or overlap only slightly, and that functional can close a real gap."]}, "run_times": {"this_property": ["HSE06 single point with band energies (12 atoms, 45 k-points, bands at 8 k-points): 33 s on 32 vCPUs (Intel Xeon).", "HSE06+SOC single point with band energies (12 atoms, 45 k-points, bands at 3 k-points): 5.9 min on 32 vCPUs (Intel Xeon).", "Together these used 3.4 vCPU-hours."]}}